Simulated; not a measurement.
{"formula": "Ca2MgTeO6", "space_group": "P2_1/c", "property": "Seebeck coefficient against doping and temperature", "of": {"carriers": "electrons"}, "method": {"name": "Boltzmann equation at a constant relaxation time, on r²SCAN's bands with spin–orbit coupling", "program": "The DFT code and BoltzTraP2 26.3.1", "known_error": "In our only tests with gaps over 1 eV in r²SCAN, on three oxides and TiCoSb, whose gaps reach 2.2 eV, it fell short of all 14 measured coefficients, typically by a third."}, "notes": ["BoltzTraP2 interpolated the bands from 133 k-points that symmetry leaves distinct, and misses further points near the edges by about 4 meV.", "Each mass is that of one parabolic band with as many electrons and the same conductivity or Seebeck coefficient.", "The values without an axis are for grains of all orientations side by side. In so low a symmetry the axes are the conductivity's principal ones, which are found anew at each doping and temperature.", "While one sign of carrier conducts, the coefficient depends on how the relaxation time changes with energy, and not on its length. The second set of values has scattering in proportion to the density of states, which in doped crystals missed measurements by more, nearly always falling short, and sometimes had the wrong sign.", "The highest power factor is sought among the dopings of 10¹⁷ to 10²¹ per cm³ that give the coefficient the carriers' own sign, and leave the Fermi level within 0.5 eV of the gap.", "Doping only moves the Fermi level in the static crystal's bands, which is crude at 10²¹ per cm³. Phonon drag and polarons are left out, and whether the crystal can be so doped or so heated isn't calculated.", "The remaining notes are on the crystal's structure and ground state.", "The gap in r²SCAN is typically 20 to 30% too narrow, by our tests."], "caution": "Some of these results are doubtful; see the notes after them.", "values": {"net_doping_per_cm3": [1e+18, 1e+19, 1e+20, 1e+21], "seebeck_coefficient_microvolt_per_K": {"300 K": [-423, -231, -80, null], "600 K": [-515, -319, -141, -39], "900 K": [-570, -373, -187, -57]}, "seebeck_coefficient_with_scattering_by_density_of_states_microvolt_per_K": {"300 K": [-371, -184, -49, null], "600 K": [-462, -267, -96, -7], "900 K": [-513, -317, -134, -12]}, "seebeck_coefficient_by_axis_microvolt_per_K": {"best conducting": {"300 K": [-424, -232, -80, null], "600 K": [-516, -320, -142, -40], "900 K": [-571, -374, -188, -61]}, "second": {"300 K": [-423, -231, -79, null], "600 K": [-515, -319, -141, -39], "900 K": [-571, -374, -188, -54]}, "third": {"300 K": [-423, -231, -79, null], "600 K": [-515, -318, -141, -37], "900 K": [-569, -372, -185, -54]}}, "conductivity_over_relaxation_time_1e18_per_ohm_m_s": {"300 K": [0.047, 0.47, 4.4, null], "600 K": [0.044, 0.44, 4.2, 30], "900 K": [0.042, 0.41, 4.0, 29]}, "conductivity_over_relaxation_time_by_axis_1e18_per_ohm_m_s": {"best conducting": {"300 K": [0.052, 0.52, 4.9, null], "600 K": [0.05, 0.49, 4.7, 34], "900 K": [0.047, 0.47, 4.5, 33]}, "second": {"300 K": [0.045, 0.45, 4.2, null], "600 K": [0.042, 0.42, 4.0, 30], "900 K": [0.04, 0.4, 3.8, 29]}, "third": {"300 K": [0.043, 0.43, 4.0, null], "600 K": [0.041, 0.4, 3.8, 27], "900 K": [0.038, 0.38, 3.6, 26]}}, "fermi_level_above_the_conduction_band_bottom_eV": {"300 K": [-0.06, 0.0, 0.12, null], "600 K": [-0.18, -0.06, 0.1, 0.49], "900 K": [-0.32, -0.14, 0.07, 0.48]}, "conductivity_mass_in_electron_masses": {"300 K": [0.6, 0.61, 0.65, null], "600 K": [0.64, 0.64, 0.67, 0.93], "900 K": [0.68, 0.68, 0.71, 0.96]}, "seebeck_mass_in_electron_masses": {"300 K": [0.58, 0.58, 0.6, null], "600 K": [0.59, 0.59, 0.6, 0.65], "900 K": [0.61, 0.61, 0.62, 0.64]}, "highest_power_factor_over_relaxation_time_1e10_W_per_m_K2_s": {"300 K": 3.1, "600 K": 8.4, "900 K": 15}, "doping_at_that_power_factor_per_cm3": {"300 K": 4e+19, "600 K": 1e+20, "900 K": 2e+20}, "seebeck_coefficient_at_that_power_factor_microvolt_per_K": {"300 K": -131, "600 K": -136, "900 K": -142}, "gap_of_these_bands_eV": 4.12}, "structure": {"cell": {"a": 5.431, "b": 5.558, "c": 9.436, "beta": 124.98}, "sites": [["Ca", "4e", 0.2371, 0.0487, 0.7487], ["Mg", "2a", 0, 0, 0], ["Te", "2d", 0.5, 0, 0.5], ["O", "4e", 0.171, 0.1962, 0.4562], ["O", "4e", 0.259, 0.7169, 0.4514], ["O", "4e", 0.3485, 0.0285, 0.26]], "relaxed_in": "r²SCAN", "starting_structure": "a calculated one from the Alexandria database"}, "ground_state": {"method": "r²SCAN", "program": "dft", "energy_above_hull_meV_per_atom": 0, "magnetic_order": "none"}, "notes_on_the_results": {"notes": ["The bands have a gap of 4.12 eV, against a gap of 4.11 eV without spin–orbit coupling.", "Within 0.3 eV of their bottom, the conduction bands have minima at Γ (one valley).", "A null Seebeck coefficient at one doping is where the Fermi level would lie over 0.5 eV beyond the gap, which wasn't calculated."]}, "run_times": {"this_property": ["r²SCAN+SOC single point with band energies, 3 runs (20 atoms, 36 k-points): from 21 s (bands at 26 k-points) to 35 s (bands at 92 k-points) on 16 vCPUs, summing to 81 s.", "BoltzTraP2, band interpolation and Boltzmann transport (20 atoms, 17 bands, 133 irreducible k-points): 6 s on 4 vCPUs (Intel Xeon).", "BoltzTraP2, band interpolation and search for valleys (20 atoms, 17 bands, 133 irreducible k-points): 3 s on 4 vCPUs (Intel Xeon).", "Together these used 22 vCPU-minutes."]}}